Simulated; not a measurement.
{"formula": "Rb2Tl2CdF6", "space_group": "C2/m", "property": "electric field gradients and quadrupole couplings", "method": {"name": "r²SCAN", "program": "dft", "known_error": "In our tests on 74 crystals, 83 quadrupole couplings of various elements lay typically 10% from the measured ones, and within 25% four times in five, though small ones can be far off."}, "notes": ["The gradients are for atoms at rest. Vzz is the tensor's principal value of largest size. A coupling is the size of eQVzz/h, for the isotope's tabulated quadrupole moment Q (Stone, IAEA, INDC(NDS)-0833, 2021). A site's number counts its element's sites in the structure's order.", "Spin–orbit coupling is left out, which can move the gradients at and beside Tl. In our tests it moved some heavy elements' by next to nothing, and Bi's in Bi₂Se₃ by over half.", "We haven't compared a gradient at Tl with measurement, so the known error doesn't cover it.", "The remaining notes are on the crystal's structure and ground state.", "Without spin–orbit coupling, the gap in r²SCAN of a halide of Tl or Pb is typically about 10% too narrow.", "With spin–orbit coupling a gap in r²SCAN is usually too narrow, so it needn't be nearer the real one than the gap without."], "values": {"sites": {"Rb": {"Vzz_1e21_V_per_m2": -4.52, "asymmetry": 0.77, "Vzz_axis": "at 72° to its shortest bond (to F)", "isotope": "87Rb", "quadrupole_coupling_size_MHz": 14.6, "highest_NQR_line_MHz": 7.99}, "Tl": {"Vzz_1e21_V_per_m2": 9.7, "asymmetry": 0.58}, "Cd": {"Vzz_1e21_V_per_m2": 5.55, "asymmetry": 0.49}, "F1": {"Vzz_1e21_V_per_m2": 2.19, "asymmetry": 0.32}, "F2": {"Vzz_1e21_V_per_m2": 4.8, "asymmetry": 0.46}}}, "structure": {"cell": {"a": 6.883, "b": 11.385, "c": 6.434, "beta": 106.61}, "sites": [["Rb", "4g", 0, 0.3453, 0], ["Tl", "4h", 0, 0.1682, 0.5], ["Cd", "2a", 0, 0, 0], ["F", "4i", 0.1833, 0, 0.7526], ["F", "8j", 0.1894, 0.143, 0.1931]], "relaxed_in": "r²SCAN", "starting_structure": "a calculated one from the Alexandria database"}, "ground_state": {"method": "r²SCAN", "program": "dft", "energy_above_hull_meV_per_atom": 62, "magnetic_order": "none"}, "run_times": {"this_property": ["r²SCAN single point with electric field gradients (11 atoms, 180 k-points): 24 s on 4 vCPUs (Intel Xeon)."]}}